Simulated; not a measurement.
{"material": "amorphous Hf₅₉Zr₃₅Ba₆ oxide", "nominal_atomic_percent": {"Ba": 2.04, "Hf": 20.07, "O": 65.99, "Zr": 11.9}, "how_its_cells_were_made": "The learned potential PET-MAD-S 1.6 cooled 6 melts of about 100 atoms (starting temperature 4200 to 4500 K) at 92 to 290 K/ps, with its pressure corrected to DFT's, to 45% of their starting temperature, and then to 300 K in a few ps. VASP, in r²SCAN+rVV10 without spin, then relaxed each glass's atoms and volume at 0 K. Springs kept the hot anions from pairing. So fast a quench leaves more disorder than a real glass has, and the composition may really crystallise or unmix.", "cell": "Number 6 of 6. One cell's values scatter about the glass's.", "atoms_in_the_cell": {"Ba": 2, "Hf": 20, "O": 66, "Zr": 12}, "structure": {"method": "A learned potential's quench, last relaxed in r²SCAN+rVV10 by our DFT code.", "cubic_cell_side_angstrom": 10.822, "positions_angstrom": {"Ba": [[0.2, 6.88, 8.28], [7.47, 4.15, 3.17]], "Hf": [[10.79, 10.11, 6.03], [0.3, 7.4, 4.37], [7.15, 7.82, 10.05], [10.69, 4.95, 1.75], [1.82, 1.7, 1.06], [6.18, 9.76, 7.49], [4.89, 1.85, 2.18], [4.24, 10.13, 10.49], [5.11, 6.61, 7.67], [7.92, 1.55, 6.18], [7.84, 4.49, 7.95], [5.02, 3.69, 5.89], [2.87, 4.05, 8.47], [10.69, 2.74, 7.71], [10.61, 8.82, 1.07], [5.48, 10.16, 4.22], [2.84, 9.22, 6.8], [1.45, 0.31, 8.96], [2.29, 10.13, 2.91], [6.05, 1.78, 9.35]], "O": [[8.85, 9.38, 2.3], [0.96, 8.62, 2.85], [5.47, 1.02, 0.29], [10.45, 1.41, 9.43], [3.73, 8.31, 0.66], [1.02, 10.51, 1.07], [6.51, 6.72, 1.1], [5.09, 3.39, 3.89], [2.81, 0.9, 10.29], [10.09, 10.82, 4.36], [3.61, 0.21, 1.61], [7.93, 8.96, 8.54], [4.19, 5.65, 1.2], [1.69, 0.34, 7.0], [9.05, 1.6, 1.75], [8.93, 4.52, 0.93], [0.35, 3.06, 0.8], [4.56, 9.9, 6.13], [1.73, 2.38, 8.55], [6.92, 10.65, 5.61], [5.02, 0.12, 8.74], [8.36, 2.14, 4.37], [9.66, 0.82, 7.0], [9.49, 8.51, 5.55], [0.93, 7.64, 10.76], [1.12, 8.31, 6.05], [6.39, 7.91, 6.5], [7.78, 6.49, 3.99], [3.2, 2.97, 1.77], [6.42, 0.56, 2.8], [4.59, 3.3, 9.46], [5.93, 3.42, 1.27], [1.79, 5.49, 1.62], [5.4, 8.36, 8.9], [8.97, 3.36, 6.68], [6.44, 9.42, 0.32], [7.23, 3.52, 9.66], [9.41, 10.09, 10.82], [7.34, 0.62, 8.03], [0.47, 2.34, 5.52], [1.71, 5.16, 9.65], [4.12, 5.87, 9.44], [10.07, 6.8, 2.52], [2.75, 9.54, 8.86], [10.45, 3.89, 3.38], [3.94, 4.94, 6.99], [8.87, 7.61, 0.29], [6.66, 5.97, 9.21], [4.48, 6.16, 3.69], [3.45, 7.44, 7.09], [6.44, 2.74, 7.01], [3.74, 2.33, 6.58], [6.47, 5.27, 6.49], [2.53, 3.58, 4.53], [9.7, 3.92, 9.02], [8.72, 6.23, 7.61], [10.14, 5.93, 5.34], [4.07, 0.87, 4.0], [1.91, 10.33, 4.89], [7.89, 1.19, 10.33], [1.05, 4.41, 7.15], [10.77, 9.71, 8.28], [3.89, 8.98, 3.45], [1.42, 1.31, 3.07], [6.38, 8.62, 3.12], [1.67, 5.96, 4.16]], "Zr": [[7.73, 10.81, 1.26], [4.84, 7.52, 2.29], [8.12, 7.04, 5.87], [10.12, 1.71, 3.49], [2.64, 6.5, 0.02], [8.04, 7.55, 2.29], [0.69, 4.42, 5.17], [9.2, 2.8, 10.71], [5.57, 4.79, 10.65], [3.25, 4.78, 3.02], [9.06, 10.64, 8.95], [2.48, 1.56, 5.24]]}}, "density": {"method": "The volume that VASP's r²SCAN+rVV10 gave after the learned potential's quench.", "known_error": "It was 4% from the measured density (root mean square) in 45 oxide glasses and dense films.", "g_per_cm3": 7.85}, "thermal_conductivity": {"method": "Calculated by the harmonic theory of Allen and Feldman, in r²SCAN+rVV10 without spin, by our plane-wave PAW DFT code. That relaxed the cell's atoms again at its volume, to 0.003 eV/Å, and found its force constants by perturbation theory, at 500 eV and Γ. They were interpolated to 4×4×4 wavevectors, with the long-ranged forces of the Born charges. A mode's diffusivity sums its couplings to the others by the heat flux, and we gave that sum's delta function a Gaussian's standard deviation of 1.1 meV, which is four spacings of the lower half of the modes. The modes have Bose–Einstein statistics, and the structure is frozen at every temperature. Anharmonicity, the long free paths of sound waves, any electrons' heat and a film's interfaces are left out.", "known_error": "It usually reads low, and it failed its check on films. For about 55 bulk oxide glasses at room temperature, it gave a median 0.8 of the measured value, and 0.65 to 1.1 for eight in ten. About a quarter of those were measured as diffusivities, which we multiplied by our own heat capacities. For 19 oxide and nitride films the median was 0.8 too, but that range was 0.5 to 1.6, and it predicted the changes between one laboratory's films no better than assuming none. In–Zn and In–Ga–Zn oxides read 0.45 to 0.75, and no oxide of Hf or Zr could be checked. Other temperatures are nearly unchecked, and the cold values can be much lower still, as Si₃N₄'s was at 100 K.", "at_300_k_w_per_m_k": 0.828, "along_x_y_and_z_at_300_k_w_per_m_k": [0.803, 0.894, 0.786], "by_temperature_w_per_m_k": {"100 K": 0.399, "150 K": 0.558, "200 K": 0.679, "250 K": 0.766, "300 K": 0.828, "400 K": 0.904, "500 K": 0.945, "600 K": 0.97}}, "dielectric_response": {"method": "Perturbation theory in r²SCAN+rVV10 by our DFT code, on a shifted 2×2×2 mesh, with the ions' part from the harmonic modes at Γ. One soft mode can dominate that part in a cell.", "known_error": "These weren't themselves checked against measurements. In 356 oxide cells both constants were a median 2% above those of a method in VASP, whose static constant erred by about 25% against measured oxides. That one was 1.6 to 1.8 times too high for five of nine films with much La or Zr, and only 0.4 to 0.6 of the four highest measured constants, those of Nb₂O₅, SrTa₂O₆, LaLuO₃ and a bismuth borate.", "electronic_dielectric_constant": 4.43, "static_dielectric_constant": 20.2, "mean_born_charges_e": {"Ba": 2.89, "Hf": 5.0, "O": -2.53, "Zr": 5.09}}, "notes_on_the_results": {"remarks": ["1 of the 6 melts showed Bragg peaks at first, and ended amorphous only when cooled again, faster."]}, "run_times": ["r²SCAN+rVV10 relaxation, perturbation theory with a field and Allen–Feldman sums in our DFT code (100 atoms): 769 s on 16 vCPUs (AMD EPYC)."]}